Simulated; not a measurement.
{"formula": "Tl3Ce2YS6", "space_group": "C2/m", "property": "relaxed structure and formation energy", "method": {"name": "r²SCAN+rVV10", "program": "our DFT code", "known_error": "On compounds with a large volume per atom in our tests, it missed measured formation enthalpies by 0.06 eV per atom and volumes by 1.7% on average. Its competing phases and elements may have used any of our builds. Put on one zero, their energies agreed within 0.13 meV per atom in nine of ten, but about one magnetic run in fifty ended in another state."}, "notes": ["A learned potential took the relaxation's first steps, and DFT finished it. No distortion of lower symmetry was looked for, except any that an order of spins or orbitals brings, so the crystal may be unstable against one.", "The values with spin–orbit coupling rest on a further run, with no atom moved and the spins started along c. All the others leave it out. In our tests on six compounds, our DFT code and VASP differed by 0.01 eV per atom on average in the coupling's effect on the formation energy.", "The hull is built from a list of measured and predicted phases of these elements, in the same method. Most of those were relaxed by a learned potential and then loosely by DFT, which in a few left the potential's cell as it was.", "In our tests the cohesive energies of 22 transition metals missed by 0.4 eV per atom on average, and a compound carries its elements' errors in proportion.", "Without spin–orbit coupling, which lowers free atoms of Tl, Pb, Bi and Po, the cohesive energy is too high.", "A label such as Tl1 counts that element's sites, in the structure's order.", "Our list of phases has no other structure of this formula, so none was compared.", "r²SCAN leaves the 4f electron of trivalent Ce at the Fermi level, which can make an insulator a metal. A partly filled 4f shell has several states in r²SCAN, and a calculation can end in one that is up to 0.1 eV per atom above the lowest.", "Beside the open 4f shell of trivalent Ce, Eu or Yb, the gap in r²SCAN+rVV10 usually opens at the 4f levels, and was 4 to 8 times too narrow in our tests on five oxides.", "r²SCAN+rVV10 can choose the wrong magnetic order, or give one to a crystal that really has none.", "The moment on Ce is the spin alone, without the orbital moment, which opposes the spin and is usually larger."], "caution": "Some of these results are doubtful; see the notes after them.", "values": {"formation_energy_eV_per_atom": -1.694, "energy_above_hull_meV_per_atom": 3, "cohesive_energy_eV_per_atom": 4.91, "band_gap_eV": 0.8, "gap_is_direct": false, "least_direct_gap_eV": 0.83, "density_g_per_cm3": 5.95, "volume_Å3_per_atom": 27.34, "magnetic_order": "ferromagnetic", "kind_of_order_is_decided_in_this_method": false, "net_moment_μB_per_formula_unit": 2.0, "formation_energy_with_spin_orbit_eV_per_atom": -1.653, "band_gap_with_spin_orbit_eV": 0.7, "dimensions_of_bonding": 3, "is_polar": false, "nearest_neighbours_Å": {"Y–S": 2.76, "Ce–S": 2.85, "Tl–S": 3.21}, "neighbours": {"Tl1": "6 S (4 at 3.22 and 2 at 3.28 Å) [TlS₆ octahedron, angles 77 to 103°]", "Tl2": "6 S (2 at 3.21, 2 at 3.22 and 2 at 3.29 Å) [TlS₆ octahedron, angles 77 to 101°]", "Ce": "6 S (4 at 2.85 and 2 at 2.86 Å) [CeS₆ octahedron, angles 83 to 95°]", "Y": "6 S (4 at 2.76 and 2 at 2.77 Å) [YS₆ octahedron, angles 87 to 93°]", "S1": "1 Y at 2.77 Å, 2 Ce at 2.86 Å and 3 Tl (2 at 3.21 and 1 at 3.28 Å)", "S2": "1 Y at 2.76 Å, 2 Ce at 2.85 Å and 3 Tl (2 at 3.22 and 1 at 3.29 Å)"}, "lowest_mixture_of_other_formulas": [{"formula": "TlCeS2", "space_group": "R-3m", "share_of_atoms": 0.667, "formation_energy_eV_per_atom": -1.677, "structure_is_by_analogy": true}, {"formula": "TlYS2", "space_group": "R-3m", "share_of_atoms": 0.333, "formation_energy_eV_per_atom": -1.736, "structure_is_from": "the Materials Project"}], "energy_above_that_mixture_meV_per_atom": 3}, "structure": {"cell": {"a": 7.155, "b": 12.384, "c": 7.778, "beta": 107.83}, "sites": [["Tl", "2a", 0, 0, 0], ["Tl", "4g", 0, 0.3323, 0], ["Ce", "4h", 0, 0.1666, 0.5], ["Y", "2d", 0, 0.5, 0.5], ["S", "4i", 0.2455, 0, 0.7063], ["S", "8j", 0.2294, 0.3384, 0.7033]], "relaxed_in": "r²SCAN+rVV10", "before_relaxation": {"source": "a calculated one from the Alexandria database", "space_group": "C2/m", "cell": {"a": 7.178, "b": 12.428, "c": 7.864, "beta": 107.71}, "sites": [["Tl", "2a", 0, 0, 0], ["Tl", "4g", 0, 0.3338, 0], ["Ce", "4h", 0, 0.1667, 0.5], ["Y", "2d", 0, 0.5, 0.5], ["S", "4i", 0.2408, 0, 0.7011], ["S", "8j", 0.2296, 0.337, 0.6996]]}}, "notes_on_the_results": {"notes": ["Through its 6 S, each Tl shares edges with 6 Tl, 4 Ce and 2 Y, and corners with 4 Ce and 2 Y. Through its 6 S, Ce shares edges with 6 Tl, 3 Ce and 3 Y, and corners with 6 Tl. Through its 6 S, Y shares edges with 6 Tl and 6 Ce, and corners with 6 Tl.", "The formation energy is relative to hcp Tl, fcc Ce, hcp Y (ferromagnetic in r²SCAN+rVV10, unlike the real metal; the moments lower that metal by about 40 meV per Y atom) and orthorhombic S₈.", "The magnetic order is undecided, since the lowest states are too close to rank with confidence.", "The magnetic order is in doubt, since the runs that ranked the orders may have filled the orbitals differently.", "The band gap is indirect, from the zone-boundary point k = (0, 0, 0.5) to a point near k = (0.45, 0, −0.42). Both edges of the gap belong to the majority spin. The least direct gap within one spin lies at a point near k = (0.31, 0, −0.32). Here k is in the reciprocal axes of the conventional cell."]}, "run_times": {"relaxation_and_ground_state": ["The learned potential PET-MAD, first guess at the structure, which DFT may not use (12 atoms): 11 s on 4 vCPUs (Intel Xeon).", "Our DFT code, r²SCAN+rVV10 single point, 6 runs (12 atoms, spin-polarised): from 87 s (36 k-points, light settings) to 5.2 min (30 k-points) on 4 vCPUs (Intel Xeon), summing to 14 min.", "Our DFT code, r²SCAN+rVV10 single point, 7 runs (spin-polarised): from 38 s (24 atoms, 21 k-points, light settings) to 1.8 min (12 atoms, 192 k-points) on 16 vCPUs (Intel Xeon), summing to 8.4 min.", "Our DFT code, r²SCAN+rVV10 single point (24 atoms, 72 k-points, spin-polarised): 7.0 min on 32 vCPUs (Intel Xeon).", "Our DFT code, r²SCAN+rVV10 relaxation, 2 runs (12 atoms, spin-polarised): 3.2 min (135 k-points, 2 steps) and 3.9 min (4×4×4 k-mesh, 7 steps) on 16 vCPUs (Intel Xeon).", "Our DFT code, r²SCAN+rVV10 relaxation, 2 runs (24 atoms, spin-polarised): 6.4 min (32 k-points, 4 steps) and 8.8 min (72 k-points, 2 steps) on 32 vCPUs (Intel Xeon).", "Our DFT code, r²SCAN+rVV10 single point (12 atoms, 36 k-points, light settings): 11 s on 4 vCPUs (Intel Xeon).", "Our DFT code, r²SCAN+rVV10 single point, 4 runs (24 atoms, spin-polarised, light settings): from 17 s (18 k-points) to 32 s (20 k-points) on 16 vCPUs (Intel Xeon), summing to 1.7 min.", "Our DFT code, r²SCAN+rVV10 relaxation, 2 runs (24 atoms, spin-polarised): 75 s (72 k-points, 2 steps) and 83 s (32 k-points, 4 steps) on 16 vCPUs (Intel Xeon).", "Our DFT code, r²SCAN+rVV10 single point with band energies, 4 runs (12 atoms, spin-polarised): from 39 s (36 k-points, bands at 18 k-points) to 1.8 min (135 k-points, bands at 37 k-points) on 16 vCPUs (Intel Xeon), summing to 5.4 min.", "Our DFT code, r²SCAN+rVV10+SOC single point with band energies (12 atoms, 36 k-points, bands at 18 k-points): 3.7 min on 16 vCPUs (Intel Xeon).", "Together these used 21 vCPU-hours."]}}